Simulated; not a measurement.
{"formula": "As5Te7I", "space_group": "Cm", "property": "spin–orbit splittings at the band edges", "method": {"name": "r²SCAN with spin–orbit coupling", "program": "dft", "known_error": "In our tests on 11 semiconductors with no atom heavier than tellurium, r²SCAN's split-off energies were typically 5% under the measured ones (in Carrier and Wei, arXiv:cond-mat/0403409), while its gaps are usually too narrow, and its spin splittings have had only one test against measurement (Sakano et al., arXiv:1205.3005)."}, "notes": ["The bands, and so the gap, were made self-consistent with spin–orbit coupling, with no atom moved.", "Coordinates of k are in the reciprocal axes of the conventional cell."], "caution": "The crystal's structure or ground state is in some doubt; see the notes after the results.", "structure": {"cell": {"a": 14.602, "b": 3.984, "c": 14.404, "beta": 109.48}, "sites": [["As", "2a", 0, 0, 0], ["As", "2a", 0.0383, 0, 0.6251], ["As", "2a", 0.302, 0, 0.7435], ["As", "2a", 0.3541, 0, 0.4149], ["As", "2a", 0.6852, 0, 0.2019], ["Te", "2a", 0.1586, 0, 0.3325], ["Te", "2a", 0.1926, 0, 0.0582], ["Te", "2a", 0.4688, 0, 0.1126], ["Te", "2a", 0.5749, 0, 0.5161], ["Te", "2a", 0.7642, 0, 0.8511], ["Te", "2a", 0.8462, 0, 0.5616], ["Te", "2a", 0.8826, 0, 0.2886], ["I", "2a", 0.4969, 0, 0.8095]], "relaxed_in": "r²SCAN+rVV10", "starting_structure": "a calculated one from the Materials Project"}, "values": {"r²SCAN_gap_without_the_coupling_eV": 0.36, "r²SCAN_gap_with_the_coupling_eV": 0.36, "valence_top_at": "near k = (0, 0.13, 0.49)", "conduction_bottom_at": "near k = (0.07, 0, −0.18)", "valence_spin_splitting_meV": 24, "conduction_spin_splitting_meV": 12}, "ground_state": {"method": "r²SCAN+rVV10", "program": "dft", "energy_above_hull_meV_per_atom": 29, "magnetic_order": "none"}, "notes_on_the_results": {"notes": ["Without the coupling, neither edge is a threefold level that lies clear of the other bands, so no split-off energy is given.", "Spins at the valence edge: the band's two branches lie 24 meV apart, with their spins roughly along [2 0 3]. The edge is a valley away from the k-points at which time reversal makes them meet, so it has no linear coefficient. Of such points the band comes nearest to the edge at Γ, 89 meV lower, near which its branches part by 2αk, with α of 0.52 eV Å along [0 1 0], 0.11 roughly along [2 0 3], and next to nothing at right angles to both.", "Spins at the conduction edge: the band's two branches lie 12 meV apart. The edge lies 0.079 Å⁻¹ from Γ, where time reversal makes them meet, and 136 meV lower than the band there. That is more than the splitting, so the edge has been moved by something else, and no linear coefficient describes it. Close to Γ the band's branches part by 2αk, with α of 0.22 eV Å along [0 1 0], 0.12 roughly along [2 0 3], and next to nothing at right angles to both, which doesn't count as the edge's.", "The remaining notes are on the crystal's structure and ground state.", "Another structure of this formula, one from the Materials Project in space group Cm too but with its atoms arranged differently, lies 16 meV per atom below the crystal.", "In r²SCAN+rVV10, a gap as narrow as this crystal's is often half the real one, or less."]}, "run_times": {"this_property": ["r²SCAN single point (13 atoms, 36 k-points): 21 s on 4 vCPUs (AMD EPYC).", "r²SCAN single point (13 atoms, 135 k-points): 22 s on 16 vCPUs (AMD EPYC).", "r²SCAN single point with band energies, 4 runs (13 atoms, 80 k-points): from 14 s (bands at 20 k-points) to 30 s (bands at 98 k-points) on 16 vCPUs (AMD EPYC), summing to 94 s.", "r²SCAN+SOC single point with band energies (13 atoms, 48 k-points, with a search for the band edges over many further k-points): 3.4 min on 16 vCPUs (AMD EPYC).", "Together these used 86 vCPU-minutes."]}}